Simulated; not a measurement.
{"formula": "Y2NbFeSi2", "space_group": "P-4m2", "property": "magnetic ground state among collinear orders", "method": {"name": "r²SCAN", "program": "dft", "known_error": "On metals of V to Ni other than oxides and halides in our tests, it told rightly whether a magnet has a net moment or is an antiferromagnet in 82 of 96, made strong magnets' net moments 14% too large on average, and gave moments to 13 of 22 that have no magnetic order. Its competing phases and elements may have used any of our builds. Put on one zero, their energies agreed within 0.13 meV per atom in nine of ten, but about one magnetic run in fifty ended in another state."}, "notes": ["The moments are spins alone, and a site's is that within a sphere whose radius is about 0.4 of its atom's shortest bond.", "The polarisation is averaged over about 0.1 eV.", "Moments that are too large can reverse the polarisation's sign, as they do in iron.", "r²SCAN puts the magnetic metals Cr, Fe and Co too low in energy beside many of their compounds, so one that has been made can seem unstable, most of all where that element is among its competing phases.", "In our tests r²SCAN made most magnetic metals' net moments too large, a few by over half. A weak moment can be several times too large, and even a large one may not be real."], "caution": "Some of these results are doubtful; see the notes after them.", "values": {"magnetic_order": "ferromagnetic", "kind_of_order_is_decided_in_this_method": false, "net_moment_μB_per_formula_unit": 2.09, "magnetisation_T": 0.21, "site_moments_μB": {"Y": -0.06, "Nb": -0.18, "Fe": 2.75}, "spin_polarisation_at_fermi_level_percent": 13, "list_of_orders_from_another_structure_or_filling": [{"order": "spins opposed in none of the Fe–Fe pairs at 3.97 Å and half at 7.52 Å", "energy_meV_per_magnetic_atom": -15.0}, {"order": "spins opposed in half of the Fe–Fe pairs at 3.97 Å and none at 7.52 Å", "energy_meV_per_magnetic_atom": -0.6}, {"order": "parallel spins", "energy_meV_per_magnetic_atom": 0}, {"order": "spins opposed in none of the Fe–Fe pairs at 3.97 Å and all at 7.52 Å", "energy_meV_per_magnetic_atom": 1.9}, {"order": "spins opposed in all of the Fe–Fe pairs at 3.97 Å and none at 7.52 Å", "energy_meV_per_magnetic_atom": 53}]}, "structure": {"cell": {"a": 3.963, "c": 7.515}, "sites": [["Y", "2g", 0, 0.5, 0.3487], ["Nb", "1a", 0, 0, 0], ["Fe", "1b", 0.5, 0.5, 0], ["Si", "2g", 0, 0.5, 0.7754]], "relaxed_in": "r²SCAN", "starting_structure": "a calculated one from the Open Quantum Materials Database"}, "ground_state": {"method": "r²SCAN", "program": "dft", "energy_above_hull_meV_per_atom": 76}, "notes_on_the_results": {"notes": ["By their coarse meshes of k-points, the list's energies can be several meV off.", "The runs in the list of orders had another structure, spin state or filling of the orbitals than the ground state, so their energies don't measure the coupling of its spins.", "The magnetic order is undecided, since an order that lay near or below parallel spins in rougher runs has no final run on this structure. The values are for the lowest that has one.", "This is the lowest state found from nine collinear starts. The list's distances and energies, per Fe, are from rougher runs with fewer k-points, on the structure to which parallel spins first relaxed. With the two compared states relaxed and with the full k-points, the best other state lies 9.6 meV per Fe higher. The list leaves out further states, from +11.3 up.", "Parallel spins gain 30 meV per Fe in another structure, to which an opposed order led.", "Another order, which lay 0.6 meV per Fe below parallel spins in the rougher runs, has no final run on this state's structure. So their lead may be smaller."]}}